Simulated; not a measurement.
{"formula": "Zr2Ti2In", "space_group": "I4/mmm", "property": "plasma frequency and Fermi velocity", "method": {"name": "r²SCAN", "program": "The DFT code and BoltzTraP2 26.3.1", "known_error": "In our tests on 28 metals, its plasma frequencies missed the measured ones by 13% in the median and were mostly too high, most of all in the magnets Fe and FeSn, at 1.7 and 2.6 times the measured."}, "notes": ["BoltzTraP2 interpolated the bands from 456 irreducible k-points. The sums over the Fermi surface are at 300 K, without spin–orbit coupling. The plasma frequency is Drude's, unscreened. All electrons are taken to have one mean free path λ, which isn't calculated. Correlations that make electrons heavier are left out."], "values": {"plasma_frequency_eV": 3.71, "rms_fermi_velocity_1e5_m_per_s": 3.19, "resistivity_times_mean_free_path_1e-16_ohm_m2": 13.1, "lowest_plasma_frequency_eV": 3.36, "highest_plasma_frequency_eV": 3.87, "resistivity_times_mean_free_path_along_best_axis_1e-16_ohm_m2": 10.9, "resistivity_times_mean_free_path_along_worst_axis_1e-16_ohm_m2": 22.0}, "structure": {"cell": {"a": 3.049, "c": 22.048}, "sites": [["Zr", "4e", 0, 0, 0.3913], ["Ti", "4e", 0, 0, 0.2067], ["In", "2a", 0, 0, 0]], "relaxed_in": "r²SCAN", "starting_structure": "a calculated one from the Alexandria database"}, "ground_state": {"method": "r²SCAN", "program": "dft", "energy_above_hull_meV_per_atom": 87, "magnetic_order": "none"}, "notes_on_the_results": {"notes": ["The plasma frequency is 3.87 eV in the ab plane and 3.36 along c, with a root mean square of 3.71. On their own k-mesh, these sums have 1.06 states per eV and atom at the Fermi level.", "The resistivity times λ is 10.9 × 10⁻¹⁶ Ω m² in the ab plane and 22.0 along c, with a harmonic mean of 13.1."]}, "run_times": {"this_property": ["r²SCAN single point with band energies, 4 runs (5 atoms, 484 k-points): from 14 s (bands at 72 k-points) to 40 s (bands at 320 k-points) on 4 vCPUs (Intel Xeon), summing to 94 s.", "r²SCAN single point with band energies (5 atoms, 484 k-points, bands at 456 k-points): 9 s on 16 vCPUs (Intel Xeon).", "BoltzTraP2, band interpolation and Boltzmann transport, 3 runs (5 atoms): from 4 s (5 bands, 72 irreducible k-points) to 5 s (6 bands, 456 irreducible k-points) on 4 vCPUs, summing to 14 s.", "Together these used 9.6 vCPU-minutes."]}}